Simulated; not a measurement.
{"property": "binding energies and charge levels of a defect pair", "host": "germanium", "formula": "Ge", "space_group": "Fd-3m", "defect": "Ga on a site of Ge next to Sn on a site of Ge", "symbol": "Ga_Ge–Sn_Ge", "method": "The defects' values and the gaps are calculated by DFT, and not measured. The main ones are the hybrid HSE06's, with r²SCAN's beside them where those were obtained. The program is the DFT code, a plane-wave PAW code, at 420 eV, with one mean-value k-point in each supercell. In every functional the cell is held at r²SCAN's lattice, and the host's sites and the distances between them are r²SCAN's. At each charge r²SCAN relaxed many starts in the small cell (sites, bonds made or broken, spins and random moves), and the best of those in the main cell. HSE06 then relaxed the best few at the charges that might be stable, with further starts where a carrier might settle on one atom. In the main cell the lowest states' energies add r²SCAN's change from that k-point to a 2×2×2 mesh. Charged cells have Kumagai and Oba's correction (Phys. Rev. B 89, 195205), by our own code, with the static permittivity. Band edges are the perfect crystal's in the same functional, a hybrid's from a coarse mesh plus r²SCAN's change to a fine one, and they aren't shifted to the measured gap. As a check of the size, r²SCAN's lowest structures were relaxed again in the large cell. There is no spin–orbit coupling, dispersion term or vibrational energy. Each run's spin is collinear and fixed. Open shells with no net spin were tried only on dangling bonds in a covalent crystal, or where some moments had turned over by themselves. Holes on separate anions were mostly tried only with parallel spins, so their net spin is undecided.", "known_error": "Against 60 measured levels of pairs, most of them in Si and none a deep one in an oxide, this method's HSE06 missed by 0.09 eV on average and by at most 0.42, so close levels or spins may be in the wrong order, and 14 of the 60 came out metastable or at or beyond a band's edge. Against 18 measured binding energies HSE06 missed by 0.21 eV on average and by at most 0.74, nearly always binding too strongly. Other functionals' values weren't checked against measurements. Levels in wide-gap oxides and nitrides are probably less sure, since they move with the share of exact exchange. The large cell moved about 95% of r²SCAN's levels and bindings by 0.09 eV or less, though it tends to move a layered host's further. Searching 61 defects again, with three times the random moves, found a lower state in HSE06 for 5 of them, by 0.2 to 0.5 eV, and at 7 of 183 stable charges.", "definitions": "The two parts are nearest neighbours of their kinds of site, and an interstitial lies beside its partner or on an atom beside it. A binding energy is the separate parts' energy less the pair's, so it's positive where they attract. At a fixed charge the parts share it in the cheapest way that their counted states allow, which may leave a hole (h⁺) or an electron (e⁻) to the crystal. At a given Fermi level each has its own stable charge, and electrons come and go at that level. A neutral defect is the lowest of its neutral state and its charged ones with their carriers given to the crystal, at the band's edge or self-trapped. Each charge has the lowest sites, shape and spin that were found for it, so a level may join states on unlike sites. Levels are thermodynamic. Stable charges, structures and unlabelled values are HSE06's. A level at or just beyond an edge is of a localised state, and may lie inside the real gap, above all where HSE06's is too narrow. Another functional's values are for the same charges, from its own valence band, and may lie outside its own gap. They're left out where no such state was obtained in it, or its lowest isn't counted. A state isn't counted if a carrier has over 30% of its weight spread on the far half of the atoms, so shallow, hydrogen-like levels are missing, and such a donor or acceptor shows as charged across the gap. Nor is one in which the host breaks down at an extreme charge, by joining its anions with more holes than the parts bring or by further atoms leaving their sites, though most that have a milder charge's shape do count, as do most pairs with v_O at +2. Such states weren't searched in full. A state's energy is its cell's less the perfect cell's, with its electrons exchanged at the valence band's top and no reservoir for its atoms. Its nearest atoms are in Å from its middle. An atom's moment is the spin in its share of the cell, which can be a neighbour's dangling bond's. A small v is a vacancy.", "notes_with_values_in_HSE06_unless_they_name_another_method": [], "band_gap_eV": {"HSE06": 0.75, "r2SCAN": 0.35}, "binding_energies": {"at_fixed_charge": [{"reaction": "Ga_Ge(-1) + Sn_Ge(0) → Ga_Ge–Sn_Ge(-1)", "binding_eV": {"HSE06": -0.08, "r2SCAN": -0.08, "r2SCAN_in_the_large_cell": -0.08}}], "by_fermi_level_in_HSE06": [{"fermi_level": "the valence band's top", "reaction": "Ga_Ge(-1) + Sn_Ge(0) → Ga_Ge–Sn_Ge(-1)", "binding_eV": {"HSE06": -0.08}}, {"fermi_level": "mid-gap", "reaction": "Ga_Ge(-1) + Sn_Ge(0) → Ga_Ge–Sn_Ge(-1)", "binding_eV": {"HSE06": -0.08}}, {"fermi_level": "the conduction band's bottom", "reaction": "Ga_Ge(-1) + Sn_Ge(0) → Ga_Ge–Sn_Ge(-1)", "binding_eV": {"HSE06": -0.08}}], "between_neutral_defects_in_HSE06": {"binding_eV": {"HSE06": -0.08}, "with_their_carriers_in_the_crystal": ["Ga_Ge–Sn_Ge(-1)", "Ga_Ge(-1)"]}, "further_apart_in_r2SCAN": {"charge": -1, "about": "Some pairings beyond nearest neighbours, on the nearest pair's kinds of site, each relaxed once at its spin, with no search. A negative energy means that it's bound more strongly.", "pairings": [{"sites_apart_Å": 4.01, "energy_above_the_nearest_pair_eV": {"r2SCAN": -0.08}}, {"sites_apart_Å": 4.71, "energy_above_the_nearest_pair_eV": {"r2SCAN": -0.1}}, {"sites_apart_Å": 5.68, "energy_above_the_nearest_pair_eV": {"r2SCAN": -0.09}}]}}, "stable_charges_in_HSE06": [-1], "charge_transition_levels": [], "parts_alone": {"Ga_Ge": {"stable_charges_in_HSE06": [-1], "charge_transition_levels": []}, "Sn_Ge": {"stable_charges_in_HSE06": [0], "charge_transition_levels": []}}, "states": [{"method": "HSE06, with r²SCAN's change to the finer mesh in its energy", "charge": -1, "stable_for_fermi_levels_eV": [0.0, 0.75], "net_spin_μB": 0, "structure": "One Ga lies on a 4-fold site of Ge, with 3 Ge at 2.42 Å and 1 Sn at 2.56 Å. One Sn lies on a 4-fold site of Ge, with 1 Ga at 2.56 Å and 3 Ge at 2.58 to 2.59 Å. Those two atoms are 2.56 Å apart.", "energy_eV": {"HSE06": -1219.438}, "of_which_Kumagai_Oba_correction_eV": 0.053, "nearest_atoms": ["Ga -0.74 0.74 -0.74", "Sn 0.74 -0.74 0.74", "Ge -2.08 2.09 0.75", "Ge -2.08 -0.75 -2.09", "Ge 0.76 2.08 -2.08", "Ge 2.25 0.70 2.26", "Ge 2.26 -2.26 -0.70", "Ge -0.70 -2.25 2.25"]}], "search": {"charges_tried": [-3, -2, -1, 0, 1], "r2SCAN_relaxations_in_the_small_cell": 184, "r2SCAN_relaxations_in_the_main_cell": 5, "HSE06_relaxations": 1}, "host_crystal": {"lattice": "relaxed in r²SCAN", "primitive_cell_Å": ["0.0000 2.8377 -2.8377", "-2.8373 -2.8377 0.0000", "0.0000 2.8377 2.8377"], "atoms_Å": ["Ge -2.1280 0.7094 -2.1283", "Ge -0.7093 2.1283 2.1283"], "static_permittivity_in_r2SCAN_xx_yy_zz": [17.6, 17.6, 17.6], "supercells": {"small": {"atoms": 64, "nearest_image_Å": 11.3}, "main": {"atoms": 216, "nearest_image_Å": 17.0, "matrix": [[3, 6, 3], [3, 0, 3], [3, 0, -3]], "k_point": [0.23, -0.23, -0.25]}, "large": {"atoms": 440, "nearest_image_Å": 23.7}}}, "run_times": ["search of many r²SCAN relaxations, four at a time, in the small cell, 8 runs (64 atoms): 505 to 1,546 s each on 16 vCPUs (AMD EPYC).", "r²SCAN relaxation, in the main cell: 79 s on 32 vCPUs (AMD EPYC).", "r²SCAN relaxation, in the main cell, 7 runs: 6 to 10 s each on one H100.", "r²SCAN relaxation, in the main cell: 393 s on 16 vCPUs (AMD EPYC).", "HSE06 band edges, in the primitive cell (2 atoms): 10 s on 32 vCPUs (AMD EPYC).", "r²SCAN band edges, in the primitive cell, 2 runs (2 atoms): 6 to 20 s each on 32 vCPUs (AMD EPYC).", "HSE06 relaxation, in the main cell, 2 runs: 16 to 18 s each on one H100.", "r²SCAN single point, in the main cell on 2×2×2 k-points: 239 s on 32 vCPUs (AMD EPYC).", "r²SCAN single point, in the main cell on 2×2×2 k-points, 5 runs: 11 to 13 s each on one H100.", "r²SCAN single point, in the main cell: 5 s on one H100.", "r²SCAN relaxation, in the large cell, 2 runs: 14 to 16 s each on one H100."]}